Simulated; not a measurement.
{"formula": "AgHg2AlS4", "space_group": "I-42m", "property": "point defect", "of": {"defect": "Ag on Hg's site"}, "method": {"name": "DD-RSH-CAM supercell at one k-point, with the atoms held where r²SCAN left them after a search in PBEsol, and corrected for its size", "program": "VASP 6.6.1, with our DFT code for the band gap and the permittivities, and pydefect 0.10.1 for the correction", "known_error": "This sort of defect wasn't checked systematically, but donors' levels deeper than 0.1 eV were 0.4 eV from measured ones on average, and anion vacancies' 0.2 eV."}, "notes": ["Charges from +3 to −3 were calculated, in a supercell of 48 atoms whose images lie 10.8 Å apart. There, at one mean-value k-point, away from Γ, VASP relaxed 21 defect structures with PBEsol, and then, with r²SCAN, the best at each charge that the defect held. A relaxation stops, often at its first step in the second functional, once it is predicted to gain under 4 meV more in the first or 8 meV in the second, and that gain is counted. One that runs out of steps may have up to 50 meV left. The size correction (after Kumagai and Oba) uses a static permittivity of 12.3 to 17.8 by axis.", "The remaining notes are on the crystal's structure and ground state.", "r²SCAN puts Cu's and Ag's filled d levels too high, so such a compound's gap is typically 0.6 to 1.1 eV too narrow, and can close."], "caution": "Some of these results are doubtful; see the notes after them.", "structure": {"cell": {"a": 5.837, "c": 11.056}, "sites": [["Ag", "2a", 0, 0, 0], ["Hg", "4d", 0, 0.5, 0.25], ["Al", "2b", 0, 0, 0.5], ["S", "8i", 0.2283, 0.2283, 0.3865]], "relaxed_in": "r²SCAN", "starting_structure": "a calculated one, made by putting other elements into a structure from the Materials Project or the Crystallography Open Database and relaxing it with the learned potential PET-OMat"}, "values": {"stable_charges": null, "transition_levels": null}, "ground_state": {"method": "r²SCAN", "program": "our DFT code", "energy_above_hull_meV_per_atom": 22, "magnetic_order": "none"}, "notes_on_the_results": {"notes": ["VASP then ran DD-RSH-CAM on six of the defect's structures and on the perfect cell, with the atoms held. Those are the states that were stable in r²SCAN or might become so, with any other spin that lay lowest in PBEsol but that neither of the two could hold, and the hybrid hasn't tested any other charge. The valence-band top is the perfect cell's highest level, moved by r²SCAN's step from its k-point to the true top, and the gap of 2.0 eV is DD-RSH-CAM's by our DFT code. These values leave out spin–orbit coupling, which narrows the ground state's gap by 0.03 eV. DD-RSH-CAM's share of exact exchange falls from 100% at short range to 14% at long range, which is the inverse of the crystal's electronic permittivity, and is half way between at 0.4 Å.", "Its levels in DD-RSH-CAM aren't settled, since at a charge of +3 a carrier has a wide orbital, which in so small a cell gains up to 0.3 eV too much by exchange with itself.", "Counting from the valence-band top, the study from r²SCAN's energies, in HSE06's gap of 1.6 eV, has (+2/−1) at 0.31 eV. That puts (+2/−1) 1.25 eV below HSE06's conduction-band bottom. Not all of that study's levels are settled.", "These further numbers aren't settled. By DD-RSH-CAM's own states, at +3, +2, +1, 0 and −1, (+3/+2) lies 0.00 eV above the valence-band top, (+2/+1) lies 0.35 eV above the valence-band top, the metastable (0/−1) lies 0.54 eV above the valence-band top and (+1/−1) lies 0.54 eV above the valence-band top. The energy of so spread a hole depends on the cell. At its one k-point, the perfect crystal's highest filled level lies 0.00 eV below the valence-band top, and the hole gains up to 0.25 eV by exchange with itself."]}, "run_times": {"this_property": ["Our DFT code, r²SCAN DFPT permittivity and Born charges with their ground state (8 atoms, 147 k-points, 8×8×8 k-mesh for the density and further k-points of its own for the field's response): 31 s on 16 vCPUs (AMD EPYC).", "Our DFT code, RPA@r²SCAN dielectric matrix at one q-point with its ground state (8 atoms, 4 k-points, 786 empty bands, 150 eV screening cutoff): 12 s on 16 vCPUs (AMD EPYC).", "Our DFT code, DD-RSH-CAM single point (8 atoms, 75 k-points): 35 s on 16 vCPUs (AMD EPYC).", "Our DFT code, DD-RSH-CAM's screened stand-in single point with band energies (8 atoms, 75 k-points, bands at 2 k-points): 53 s on 16 vCPUs (AMD EPYC).", "Our DFT code, HSE06 single point with band energies (8 atoms, 75 k-points, bands at 2 k-points): 39 s on 16 vCPUs (AMD EPYC).", "Our DFT code, r²SCAN single point with band energies (8 atoms, 5×5×5 k-mesh, bands at 4 k-points): 10 s on 4 vCPUs (AMD EPYC).", "Our DFT code, r²SCAN DFPT Γ-point phonons, permittivity and Born charges with their ground state (8 atoms, 147 k-points, 8×8×8 k-mesh for the density and further k-points of its own for the field's response): 38 s on 16 vCPUs (AMD EPYC).", "Our DFT code, r²SCAN DFPT Γ-point phonons with their ground state (8 atoms, 432 k-points): 45 s on 16 vCPUs (AMD EPYC).", "pydefect, finite-size charge corrections, 31 runs: 2 to 5 s each on 4 vCPUs, summing to 74 s.", "Its runs, timed or not, include those on the perfect crystal, and the semilocal search for the defect's structures."]}}